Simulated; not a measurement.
{"formula": "Ni2IrPd", "space_group": "R-3m", "property": "relaxed structure and formation energy", "method": {"name": "r²SCAN", "program": "dft", "known_error": "On magnetic metals in our tests, it missed measured formation enthalpies by 0.08 eV per atom and volumes by 2% on average. Its competing phases and elements may have used any of our builds. Put on one zero, their energies agreed within 0.13 meV per atom in nine of ten, but about one magnetic run in fifty ended in another state."}, "notes": ["A learned potential took the relaxation's first steps, and DFT finished it. No distortion of lower symmetry was looked for, except any that an order of spins or orbitals brings, so the crystal may be unstable against one.", "The values with spin–orbit coupling rest on a further run, with no atom moved and the spins started along c. All the others leave it out.", "The hull is built from a list of measured and predicted phases of these elements, in the same method. Most of those were relaxed by a learned potential and then loosely by DFT, which in a few left the potential's cell as it was.", "In our tests the cohesive energies of 22 transition metals missed by 0.4 eV per atom on average, and a compound carries its elements' errors in proportion.", "The states at the Fermi level are averaged over about 0.1 eV.", "The formation energy is relative to ferromagnetic fcc Ni, fcc Ir and fcc Pd (ferromagnetic in r²SCAN, unlike the real metal; the moments lower that metal by about 10 meV per Pd atom).", "Our list of phases has no other structure of this formula, so none was compared.", "r²SCAN can give a metal moments that are too large, or that the real one lacks, and can choose the wrong order."], "values": {"formation_energy_eV_per_atom": 0.038, "energy_above_hull_meV_per_atom": 56, "cohesive_energy_eV_per_atom": 5.09, "band_gap_eV": 0.0, "states_at_fermi_level_per_eV_per_atom": 0.78, "unenhanced_sommerfeld_coefficient_mJ_per_K2_per_mol_of_atoms": 1.83, "density_g_per_cm3": 13.42, "volume_Å3_per_atom": 12.87, "magnetic_order": "antiferromagnetic", "kind_of_order_is_decided_in_this_method": true, "net_moment_μB_per_formula_unit": 0.0, "formation_energy_with_spin_orbit_eV_per_atom": 0.032, "band_gap_with_spin_orbit_eV": 0.0, "states_at_fermi_level_with_spin_orbit_per_eV_per_atom": 0.78, "dimensions_of_bonding": 3, "is_polar": false, "nearest_neighbours_Å": {"Ni–Ir": 2.57, "Ni–Pd": 2.62}, "neighbours": {"Ni": "3 Ir at 2.57 Å, 3 Pd at 2.62 Å and 6 Ni at 2.67 Å [cuboctahedron]", "Ir": "6 Ni at 2.57 Å and 6 Ir at 2.67 Å [cuboctahedron]", "Pd": "6 Ni at 2.62 Å and 6 Pd at 2.67 Å [cuboctahedron]"}, "lowest_mixture_of_other_formulas": [{"formula": "NiIr", "space_group": "I4_1/amd", "share_of_atoms": 0.5, "formation_energy_eV_per_atom": -0.021, "structure_is_from": "Alexandria"}, {"formula": "NiPd3", "space_group": "P4/mmm", "share_of_atoms": 0.333, "formation_energy_eV_per_atom": -0.023, "structure_is_by_analogy": true}, {"formula": "Ni", "share_of_atoms": 0.167}], "energy_above_that_mixture_meV_per_atom": 56}, "structure": {"cell": {"a": 2.67, "c": 25.027}, "sites": [["Ni", "6c", 0, 0, 0.2512], ["Ir", "3a", 0, 0, 0], ["Pd", "3b", 0, 0, 0.5]], "relaxed_in": "r²SCAN", "before_relaxation": {"source": "a calculated one from the Alexandria database", "space_group": "R-3m", "cell": {"a": 2.687, "c": 25.295}, "sites": [["Ni", "6c", 0, 0, 0.2517], ["Ir", "3a", 0, 0, 0], ["Pd", "3b", 0, 0, 0.5]]}}, "run_times": {"relaxation_and_ground_state": ["The learned potential PET-OMat, first guess at the structure, which DFT may not use (4 atoms): 10 s on 4 vCPUs (AMD EPYC).", "r²SCAN single point, 10 runs: from 3 s (4 atoms, 675 k-points, light settings) to 11 s (8 atoms, 392 k-points, spin-polarised, light settings) on 4 vCPUs (AMD EPYC), summing to 63 s.", "r²SCAN single point, 7 runs (spin-polarised): from 9 s (8 atoms, 392 k-points, light settings) to 53 s (16 atoms, 200 k-points, light settings) on 16 vCPUs, summing to 2.8 min.", "r²SCAN relaxation, 2 runs (4 atoms, 784 k-points): 9 s (6 steps) and 10 s (spin-polarised, 5 steps) on 4 vCPUs (AMD EPYC).", "r²SCAN relaxation, 7 runs (spin-polarised): from 7 s (8 atoms, 392 k-points, 5 steps) to 38 s (8 atoms, 392 k-points, 6 steps) on 16 vCPUs, summing to 2.4 min.", "r²SCAN single point (8 atoms, 392 k-points, spin-polarised, light settings): 27 s on 16 vCPUs (Intel Xeon).", "r²SCAN single point with band energies (8 atoms, 2,700 k-points, bands at 266 k-points, spin-polarised): 19 s on 16 vCPUs (AMD EPYC).", "r²SCAN single point with density of states (8 atoms, 256 k-points, 2,048-point k-mesh for the density of states, spin-polarised): 7 s on 16 vCPUs (AMD EPYC).", "r²SCAN+SOC single point with density of states (8 atoms, 256 k-points, 2,048-point k-mesh for the density of states): 39 s on 16 vCPUs (Intel Xeon).", "Together these used 1.9 vCPU-hours."]}}